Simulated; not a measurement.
{"formula": "Fe2RhAl4", "space_group": "P2/m", "property": "altermagnetism and spin splitting", "method": {"name": "r²SCAN", "program": "dft", "known_error": "Its classing of a given order agreed with a second analysis for all 137 antiferromagnets in our tests, so it is as sure as the calculated order and structure."}, "notes": ["These values belong to the calculated collinear order, which may well not be the real one, and another order would have others.", "The remaining notes are on the crystal's structure and ground state.", "r²SCAN puts the magnetic metals Cr, Fe and Co too low in energy beside many of their compounds, so one that has been made can seem unstable, most of all where that element is among its competing phases.", "r²SCAN can give a metal moments that are too large, or that the real one lacks, and can choose the wrong order."], "structure": {"cell": {"a": 5.029, "b": 4.231, "c": 5.066, "beta": 113.65}, "sites": [["Fe", "2m", 0.2179, 0, 0.7368], ["Rh", "1b", 0, 0.5, 0], ["Al", "1e", 0.5, 0.5, 0], ["Al", "1f", 0, 0.5, 0.5], ["Al", "2m", 0.2735, 0, 0.257]], "relaxed_in": "r²SCAN", "starting_structure": "a calculated one from the Alexandria database"}, "values": {"is_altermagnet": false, "largest_spin_moment_within_a_sphere_μB": 2.08}, "ground_state": {"method": "r²SCAN", "program": "dft", "energy_above_hull_meV_per_atom": 69, "magnetic_order": "antiferromagnetic"}, "notes_on_the_results": {"notes": ["In the calculated order, spins are parallel out to 2.52 Å, and opposed in all of the Fe–Fe pairs at 3.01 Å and in none at 4.08 Å. The real crystal's pattern can be another.", "It isn't an altermagnet, since a translation takes one spin's atoms to the other's, which makes the two spins' bands the same at every k-point. None of the orders that were searched is one.", "The remaining notes are on the crystal's structure and ground state.", "The crystal's relaxation began in space group Cmmm with 7 atoms in the primitive cell, and didn't keep that symmetry.", "Against the structure on which the magnetic orders were first compared, the lowest one's relaxation shifts atoms by up to 0.13 Å."]}}